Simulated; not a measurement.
{"formula": "Sc2Pd2Ga3Ge", "space_group": "Cm", "property": "relaxed structure and formation energy", "method": {"name": "r²SCAN", "program": "dft", "known_error": "On alloys and other crystals with few anions or none in our tests, it missed measured formation enthalpies by 0.05 eV per atom and volumes by 1.5% on average. Its competing phases and elements may have used any of our builds. Put on one zero, their energies agreed within 0.13 meV per atom in nine of ten, but about one magnetic run in fifty ended in another state."}, "notes": ["A learned potential took the relaxation's first steps, and DFT finished it. No distortion of lower symmetry was looked for, except any that an order of spins or orbitals brings, so the crystal may be unstable against one.", "The hull is built from a list of measured and predicted phases of these elements, in the same method. Most of those were relaxed by a learned potential and then loosely by DFT, which in a few left the potential's cell as it was.", "In our tests the cohesive energies of 22 transition metals missed by 0.4 eV per atom on average, and a compound carries its elements' errors in proportion.", "The states at the Fermi level are averaged over about 0.1 eV.", "A label such as Sc1 counts that element's sites, in the structure's order.", "Our list of phases has no other structure of this formula, so none was compared."], "structure": {"cell": {"a": 9.851, "b": 4.255, "c": 6.392, "beta": 90.39}, "sites": [["Sc", "2a", 0, 0, 0], ["Sc", "2a", 0.1667, 0, 0.501], ["Pd", "2a", 0.2856, 0, 0.9982], ["Pd", "2a", 0.8812, 0, 0.5068], ["Ga", "2a", 0.458, 0, 0.2989], ["Ga", "2a", 0.7088, 0, 0.802], ["Ga", "2a", 0.7119, 0, 0.2044], ["Ge", "2a", 0.4599, 0, 0.7054]], "relaxed_in": "r²SCAN", "before_relaxation": {"source": "a calculated one from the Open Quantum Materials Database", "space_group": "Cm", "cell": {"a": 9.937, "b": 4.285, "c": 6.461, "beta": 90.38}, "sites": [["Sc", "2a", 0, 0, 0], ["Sc", "2a", 0.1656, 0, 0.502], ["Pd", "2a", 0.2844, 0, 0.9986], ["Pd", "2a", 0.8808, 0, 0.5068], ["Ga", "2a", 0.4565, 0, 0.298], ["Ga", "2a", 0.7081, 0, 0.8011], ["Ga", "2a", 0.7114, 0, 0.2053], ["Ge", "2a", 0.4581, 0, 0.7063]]}}, "values": {"formation_energy_eV_per_atom": -0.774, "energy_above_hull_meV_per_atom": 15, "cohesive_energy_eV_per_atom": 4.36, "band_gap_eV": 0.0, "states_at_fermi_level_per_eV_per_atom": 0.26, "unenhanced_sommerfeld_coefficient_mJ_per_K2_per_mol_of_atoms": 0.61, "density_g_per_cm3": 7.24, "volume_Å3_per_atom": 16.75, "magnetic_order": "none", "dimensions_of_bonding": 3, "is_polar": true, "nearest_neighbours_Å": {"Ga–Ge": 2.53, "Pd–Ga": 2.54, "Pd–Ge": 2.55, "Sc–Pd": 2.81}, "neighbours": {"Sc1": "5 Pd at 2.81 to 3.45 Å, 2 Ge at 2.87 Å, 8 Ga at 2.89 to 3.25 Å and 2 Sc at 3.59 and 3.60 Å", "Sc2": "5 Pd (3 at 2.81 to 3.00 and 2 at 3.38 to 3.43 Å), 7 Ga at 2.89 to 3.22 Å, 3 Ge (1 at 3.16 and 2 at 3.23 Å) and 2 Sc at 3.59 and 3.60 Å", "Pd1": "1 Ge at 2.55 Å, 5 Ga (1 at 2.56, 2 at 2.58 and 2 at 2.61 Å) and 5 Sc (3 at 2.81 to 3.00 and 2 at 3.38 to 3.43 Å)", "Pd2": "4 Ga (1 at 2.54, 1 at 2.55 and 2 at 2.62 Å), 2 Ge at 2.59 Å and 5 Sc at 2.81 to 3.45 Å", "Ga1": "3 Pd (1 at 2.56 and 2 at 2.62 Å), 1 Ga at 2.58 Å, 1 Ge at 2.60 Å and 5 Sc (2 at 2.89, 1 at 3.16 and 2 at 3.22 Å)", "Ga2": "1 Ge at 2.53 Å, 3 Pd (1 at 2.55 and 2 at 2.58 Å), 1 Ga at 2.57 Å and 5 Sc (2 at 2.90, 1 at 3.13 and 2 at 3.22 Å)", "Ga3": "3 Pd (1 at 2.54 and 2 at 2.61 Å), 2 Ga at 2.57 and 2.58 Å and 5 Sc (2 at 2.89, 1 at 3.13 and 2 at 3.25 Å)", "Ge": "2 Ga at 2.53 and 2.60 Å, 3 Pd (1 at 2.55 and 2 at 2.59 Å) and 5 Sc (2 at 2.87, 1 at 3.16 and 2 at 3.23 Å)"}, "shortest_distances_of_other_pairs_Å": {"Pd–Pd": 3.91}, "lowest_mixture_of_other_formulas": [{"formula": "Sc3PdGa5", "space_group": "P-62m", "share_of_atoms": 0.402, "formation_energy_eV_per_atom": -0.79, "structure_is_by_analogy": true}, {"formula": "Sc5Pd4Ge6", "space_group": "Immm", "share_of_atoms": 0.268, "formation_energy_eV_per_atom": -0.916, "structure_is_by_analogy": true}, {"formula": "PdGa", "space_group": "P2_13", "share_of_atoms": 0.25, "formation_energy_eV_per_atom": -0.656, "structure_is_from": "the Materials Project"}, {"formula": "Sc3PdGa3Ge2", "space_group": "P-62m", "share_of_atoms": 0.08, "formation_energy_eV_per_atom": -0.768, "structure_is_from": "Alexandria"}], "energy_above_that_mixture_meV_per_atom": 15}, "notes_on_the_results": {"notes": ["The formation energy is relative to hcp Sc (ferromagnetic in r²SCAN, unlike the real metal; the moments lower that metal by about 40 meV per Sc atom), fcc Pd (ferromagnetic in r²SCAN, unlike the real metal; the moments lower that metal by about 10 meV per Pd atom), α-Ga and diamond Ge.", "No lower state came from starting with parallel spins."]}, "run_times": {"relaxation_and_ground_state": ["The learned potential PET-MAD, first guess at the structure, which DFT may not use (8 atoms): 14 s on 4 vCPUs (AMD EPYC).", "r²SCAN single point, 4 runs (8 atoms): from 13 s (240 k-points, light settings) to 32 s (240 k-points, spin-polarised, light settings) on 4 vCPUs (AMD EPYC), summing to 92 s.", "r²SCAN single point (8 atoms, 648 k-points): 14 s on 16 vCPUs (AMD EPYC).", "r²SCAN relaxation (8 atoms, 288 k-points, 5 steps): 8 s on 16 vCPUs (AMD EPYC).", "r²SCAN single point with band energies (8 atoms, 320 k-points, bands at 414 k-points): 17 s on 16 vCPUs (AMD EPYC).", "Together these used 17 vCPU-minutes."]}}